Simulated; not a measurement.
{"formula": "C5H3NO5", "space_group": "C2/c", "property": "Bader charges", "method": {"name": "r²SCAN+rVV10, with Bader's analysis of the density", "program": "our DFT code", "known_error": "In our tests on over 100 crystals, our DFT code's and VASP's mean charges of an element differed by 0.01 e in the median, and by about 0.3 e at most, in perchlorates, where our DFT code's match a calculation with all the electrons."}, "notes": ["Sites are numbered by element in the order of the structure's list, and are given only where an element's atoms differ by 0.05 e or more.", "A Bader charge is not an oxidation state: in a salt it's usually smaller, and in an alloy it also counts how the atoms share the space.", "Our own script averages the atoms' charges, and gives any maximum of the density on a bond between two like atoms of a non-metal or metalloid to those atoms.", "The remaining notes are on the crystal's structure and ground state.", "In a crystal of molecules, the gap in r²SCAN+rVV10 was typically 35 to 45% narrower than by G₀W₀ in our tests."], "structure": {"cell": {"a": 21.139, "b": 5.628, "c": 10.333, "beta": 108.18}, "sites": [["C", "8f", 0.0561, 0.2263, 0.1071], ["C", "8f", 0.0995, 0.398, 0.198], ["C", "8f", 0.1259, 0.3941, 0.3372], ["C", "8f", 0.1607, 0.2916, 0.7529], ["C", "8f", 0.1661, 0.4019, 0.8738], ["H", "8f", 0.0078, 0.1473, 0.9243], ["H", "8f", 0.1177, 0.2593, 0.4043], ["H", "8f", 0.195, 0.3436, 0.9741], ["O", "8f", 0.0379, 0.2787, 0.9776], ["O", "8f", 0.0403, 0.0454, 0.157], ["O", "8f", 0.1205, 0.4076, 0.6447], ["O", "8f", 0.1773, 0.0118, 0.6078], ["O", "8f", 0.23, 0.018, 0.3252], ["N", "8f", 0.1912, 0.0825, 0.7261]], "relaxed_in": "r²SCAN+rVV10", "starting_structure": "a measured one from the Crystallography Open Database"}, "values": {"mean_charges_e": {"C": 0.65, "H": 0.33, "O": -0.91, "N": 0.3}, "charges_of_unlike_sites_e": {"C1": 1.73, "C2": 0.46, "C3": 0.06, "C4": 0.9, "C5": 0.1, "H1": 0.67, "H2": 0.16, "H3": 0.18, "O1": -1.22, "O2": -1.23, "O3": -1.13, "O4": -0.49, "O5": -0.49}, "mean_basin_volumes_Å3": {"C": 8.8, "H": 4.2, "O": 15.9, "N": 6.8}}, "ground_state": {"method": "r²SCAN+rVV10", "program": "our DFT code", "energy_above_hull_meV_per_atom": 466, "magnetic_order": "none"}, "notes_on_the_results": {"notes": ["The basins leave out 2% of the cell, where the density is under 0.001 electrons per bohr³.", "The remaining notes are on the crystal's structure and ground state.", "Its volume ends 5% smaller than in the measured structure from which it began. The calculation leaves out thermal and zero-point expansion."]}, "run_times": {"this_property": ["Our DFT code, r²SCAN+rVV10 single point with Bader charges (56 atoms, 80 k-points): 48 s on 16 vCPUs (Intel Xeon)."]}}